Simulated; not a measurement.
{"material": "amorphous SiO₂/largely crystalline HfO₂ with an oxide layer of 50% La and 50% Zr", "family": "dipole layers between amorphous silica and largely crystalline hafnia", "design": {"dopant": "Zr", "codopant": "La", "share": 50}, "added_cations_1e14_per_cm2": {"La": 3.63, "Zr": 3.63}, "method": "Learned potentials made this structure. NEP89 quenched the two films, and PET-MAD relaxed them, and then, with every mass set to 25 u, melted the middle of the stack at 5000 K, held it at 3200 K for 4.5 ps, cooled it to 1400 K in 9 ps and then to 100 K, and relaxed it. r²SCAN at 500 eV (PAW, Γ point, dipole correction) then relaxed it for up to 12 steps, towards 0.12 eV/Å. Atoms tagged 0 stayed where the potentials put them, and those tagged 2 moved as one body. The undoped stacks' and crystalline oxides' values were calculated beforehand in the DFT code, with the same PAW files. A threshold shift is the vacuum step of a blank, which is the same stack with a layer of HfO₂, less this stack's.", "check_against_measurements": "This method missed its check: for six elements, differences between mean shifts were 0.32 V off, where 0.25 was allowed and predicting no change gives 0.44. That supports a large change's direction, and not its size. The other quantities are unchecked. No measured shift was compared for Zr.", "limits": "There is no silicon channel, gate metal or fixed charge, and the layer was put at the interface by hand. The potentials have no explicit long-range electrostatics. PET-MAD's energies favour large dipoles more than r²SCAN's do, so it probably exaggerates differences between layers. The slab's free faces can set its gap. The melt's height is fixed by an assumed volume for each oxide, which the added thickness mostly repeats.", "note": "This is one small glass. Its step scatters from glass to glass by 0.6 to 1.2 V, depending on the layer, so only the mean of many is a prediction. A state's shares are as the DFT code divides it among the atoms, and another division would give other shares.", "zero_of_the_shifts": "The blank only adds HfO₂ to HfO₂, which should shift nothing, yet its vacuum step lies 0.26 ± 0.05 V from that of the stack with no layer, for an unknown cause. So the zero of these shifts is unsure by about that much, and those from the blank were mostly more negative than the measured ones.", "threshold_shift_of_all_cells_V": {"mean": -0.437, "standard_error": 0.067, "cells": 128, "mean_from_the_stack_with_no_layer": -0.173}, "r2SCAN": {"vacuum_step_hafnia_less_silica_eV": -0.274, "slab_gap_eV": 3.824, "highest_filled_state_shares": {"O": 0.94, "Si": 0.0, "Hf": 0.05, "Zr": 0.0, "La": 0.0}, "lowest_empty_state_shares": {"O": 0.57, "Si": 0.37, "Hf": 0.01, "Zr": 0.02, "La": 0.04}, "threshold_shift_V": -1.319, "largest_force_left_eV_per_angstrom": 0.056, "dopants": {"La": {"effective_coordination_number": 5.68, "oxygen_bond_angstrom": 2.448, "share_of_its_oxygens_on_Si": 0.42, "share_of_its_oxygens_on_Hf": 0.63}, "Zr": {"effective_coordination_number": 5.08, "oxygen_bond_angstrom": 2.064, "share_of_its_oxygens_on_Si": 0.33, "share_of_its_oxygens_on_Hf": 0.5}}, "Si_O_Si_bridges": 42, "oxygens_on_one_Si": 11, "O_O_bonds": 0}, "structure_from_the_learned_potentials": {"cell_angstrom": [10.5, 10.5, 30.0], "elements": "O O O Si O O Si O O Si Si Si O O Si Si O Si O Si O Si Si Si O O Si O Si O O O Si Si O O Si O O Si O O Si O O O O O O O O O O Si O Si Si O O Si O O O O O O O O Si O O O O O O O Hf Hf Hf Hf Hf Hf O Hf O Hf O O O O Hf O Hf O O O Hf O O Hf O O O O O O Hf Hf O O O O Hf Hf O O O O O O O O O O Hf O O O O O Hf Hf Hf Hf O Hf O Hf O O O O O Hf Zr O O La O O O O O La O O La Zr O Zr O O La Zr O O", "tags": "1001000010000011101111011111001000101000010000101111001100011000011101012112222121111112122211222211221111112121212121112122212122112222121212211111111111111111111111", "positions_angstrom": [[9.848, 0.911, 13.641], [1.394, 6.51, 7.727], [8.62, 4.161, 5.47], [1.091, 6.229, 11.126], [8.257, 10.079, 9.01], [5.277, 7.773, 5.942], [3.845, 8.242, 6.51], [9.301, 0.424, 6.908], [4.991, 8.374, 10.439], [4.896, 7.31, 9.22], [1.675, 0.043, 9.095], [8.517, 4.153, 8.598], [9.757, 8.275, 7.641], [2.667, 0.768, 8.058], [8.284, 0.057, 10.582], [7.614, 3.046, 10.934], [7.375, 3.538, 12.432], [6.628, 7.547, 6.796], [4.357, 5.9, 9.829], [3.311, 1.093, 11.222], [3.949, 2.074, 10.116], [5.467, 9.424, 11.579], [4.367, 3.67, 6.513], [5.257, 2.711, 15.375], [9.45, 9.801, 11.451], [9.963, 6.121, 16.705], [6.907, 8.527, 13.996], [6.663, 8.826, 15.574], [2.022, 5.938, 6.345], [6.277, 7.185, 8.362], [6.836, 10.098, 11.095], [3.202, 4.806, 6.378], [3.911, 0.792, 7.048], [8.727, 9.536, 7.559], [6.405, 2.635, 9.947], [3.847, 7.892, 8.114], [9.551, 9.911, 13.092], [3.892, 2.138, 6.09], [4.679, 3.568, 8.102], [0.535, 7.675, 8.448], [0.061, 2.708, 6.639], [7.541, 7.096, 13.736], [7.195, 4.681, 6.14], [7.486, 8.92, 6.728], [1.434, 8.998, 8.692], [0.747, 5.16, 5.628], [10.382, 8.698, 13.774], [3.81, 9.864, 6.267], [0.316, 7.02, 9.967], [8.477, 1.638, 11.011], [4.419, 0.113, 11.823], [2.579, 1.932, 12.389], [7.202, 4.192, 7.678], [10.064, 4.243, 6.289], [5.625, 8.767, 13.042], [4.039, 5.687, 11.435], [5.148, 2.332, 9.03], [7.341, 6.294, 6.079], [0.371, 0.977, 8.894], [3.166, 3.215, 13.222], [2.17, 0.128, 10.602], [2.702, 7.331, 5.755], [9.688, 4.899, 7.741], [8.979, 2.593, 8.714], [5.714, 4.137, 5.662], [2.598, 6.634, 11.466], [3.446, 4.298, 12.026], [8.275, 4.392, 10.176], [9.943, 1.676, 7.763], [5.439, 5.94, 12.137], [5.21, 1.019, 8.044], [4.596, 2.727, 13.872], [9.944, 0.895, 24.53], [6.49, 2.397, 19.506], [8.739, 4.915, 14.365], [1.195, 3.288, 22.514], [2.948, 4.705, 22.995], [1.195, 2.043, 24.102], [8.201, 7.287, 24.105], [10.025, 5.938, 19.055], [6.447, 4.706, 22.995], [8.059, 3.471, 20.24], [4.959, 7.356, 17.528], [8.078, 8.308, 20.47], [3.56, 7.466, 19.874], [2.745, 0.613, 19.208], [4.856, 4.652, 18.811], [8.206, 8.537, 22.523], [4.19, 3.541, 16.25], [1.197, 5.816, 22.715], [9.948, 9.951, 23.008], [1.198, 8.537, 22.522], [0.871, 3.102, 20.277], [1.27, 9.684, 18.811], [9.951, 8.584, 24.485], [2.946, 8.586, 24.478], [8.196, 2.04, 24.1], [2.945, 3.338, 24.47], [4.779, 0.692, 20.043], [6.876, 7.918, 17.329], [9.946, 3.336, 24.475], [4.696, 0.567, 22.711], [9.827, 9.682, 20.698], [0.971, 4.464, 18.819], [6.697, 9.751, 20.994], [1.163, 7.148, 18.857], [4.771, 5.921, 20.319], [4.9, 9.132, 20.163], [4.698, 5.82, 22.707], [8.569, 4.472, 18.54], [6.444, 3.337, 24.466], [3.279, 4.621, 20.888], [2.944, 9.954, 23.004], [5.82, 0.952, 18.157], [2.951, 6.143, 24.523], [6.37, 4.577, 20.928], [8.198, 0.564, 22.716], [9.877, 4.58, 20.833], [2.652, 2.11, 20.631], [9.592, 2.112, 20.178], [2.946, 0.897, 24.526], [7.023, 5.948, 16.765], [1.194, 0.565, 22.717], [4.694, 3.293, 22.512], [6.446, 9.954, 23.004], [7.774, 1.204, 17.585], [6.448, 6.143, 24.523], [6.248, 7.352, 20.258], [8.202, 3.288, 22.514], [8.199, 5.816, 22.711], [8.609, 4.638, 16.34], [4.516, 2.939, 20.187], [4.695, 2.043, 24.096], [4.699, 7.29, 24.102], [9.947, 6.141, 24.528], [9.948, 4.703, 23.0], [8.518, 7.612, 18.576], [1.198, 7.288, 24.106], [1.176, 1.842, 18.507], [6.449, 8.585, 24.475], [2.823, 9.732, 20.874], [4.697, 8.542, 22.519], [6.444, 0.897, 24.524], [1.024, 8.476, 20.411], [4.922, 5.427, 16.728], [1.713, 8.398, 16.225], [1.987, 3.598, 14.264], [9.764, 0.407, 18.534], [2.926, 5.87, 16.962], [9.779, 2.997, 15.922], [6.75, 3.432, 15.343], [6.449, 9.513, 18.539], [5.559, 1.26, 16.048], [10.188, 3.353, 13.452], [7.979, 9.736, 13.636], [9.86, 7.164, 20.685], [1.902, 3.642, 16.853], [2.854, 7.789, 17.764], [9.4, 9.528, 16.452], [6.709, 5.248, 13.611], [5.187, 5.61, 14.781], [3.884, 9.653, 18.266], [8.049, 1.036, 15.406], [10.41, 8.055, 15.718], [3.947, 2.103, 18.313], [0.368, 5.087, 11.868]]}, "structure_after_r2SCAN": {"cell_angstrom": [10.5, 10.5, 30.0], "elements": "O O O Si O O Si O O Si Si Si O O Si Si O Si O Si O Si Si Si O O Si O Si O O O Si Si O O Si O O Si O O Si O O O O O O O O O O Si O Si Si O O Si O O O O O O O O Si O O O O O O O Hf Hf Hf Hf Hf Hf O Hf O Hf O O O O Hf O Hf O O O Hf O O Hf O O O O O O Hf Hf O O O O Hf Hf O O O O O O O O O O Hf O O O O O Hf Hf Hf Hf O Hf O Hf O O O O O Hf Zr O O La O O O O O La O O La Zr O Zr O O La Zr O O", "tags": "1001000010000011101111011111001000101000010000101111001100011000011101012112222121111112122211222211221111112121212121112122212122112222121212211111111111111111111111", "positions_angstrom": [[9.855, 0.955, 13.6], [1.394, 6.51, 7.727], [8.62, 4.161, 5.47], [1.1, 6.299, 11.16], [8.257, 10.079, 9.01], [5.277, 7.773, 5.942], [3.845, 8.242, 6.51], [9.301, 0.424, 6.908], [4.996, 8.388, 10.422], [4.896, 7.31, 9.22], [1.675, 0.043, 9.095], [8.517, 4.153, 8.598], [9.757, 8.275, 7.641], [2.667, 0.768, 8.058], [8.279, 0.079, 10.571], [7.604, 3.063, 10.933], [7.367, 3.552, 12.426], [6.628, 7.547, 6.796], [4.34, 5.904, 9.801], [3.304, 1.104, 11.222], [3.949, 2.074, 10.109], [5.466, 9.444, 11.558], [4.367, 3.67, 6.513], [5.249, 2.801, 15.317], [9.472, 9.839, 11.406], [9.958, 6.216, 16.635], [6.938, 8.572, 13.946], [6.692, 8.931, 15.508], [2.022, 5.938, 6.345], [6.277, 7.185, 8.362], [6.82, 10.14, 11.064], [3.202, 4.806, 6.378], [3.911, 0.792, 7.048], [8.727, 9.536, 7.559], [6.404, 2.657, 9.932], [3.847, 7.892, 8.114], [9.577, 9.956, 13.046], [3.892, 2.138, 6.09], [4.679, 3.568, 8.102], [0.535, 7.675, 8.448], [0.061, 2.708, 6.639], [7.568, 7.141, 13.703], [7.195, 4.681, 6.14], [7.486, 8.92, 6.728], [1.434, 8.998, 8.692], [0.747, 5.16, 5.628], [10.409, 8.74, 13.708], [3.81, 9.864, 6.267], [0.326, 7.035, 9.966], [8.466, 1.659, 10.994], [4.406, 0.117, 11.814], [2.574, 1.962, 12.373], [7.202, 4.192, 7.678], [10.064, 4.243, 6.289], [5.638, 8.786, 13.013], [4.043, 5.716, 11.415], [5.148, 2.332, 9.03], [7.341, 6.294, 6.079], [0.371, 0.977, 8.894], [3.162, 3.258, 13.182], [2.161, 0.142, 10.602], [2.702, 7.331, 5.755], [9.688, 4.899, 7.741], [8.979, 2.593, 8.714], [5.714, 4.137, 5.662], [2.619, 6.686, 11.46], [3.431, 4.331, 11.982], [8.276, 4.402, 10.17], [9.943, 1.676, 7.763], [5.458, 5.966, 12.081], [5.21, 1.019, 8.044], [4.598, 2.785, 13.813], [9.915, 1.059, 24.435], [6.47, 2.526, 19.441], [8.736, 4.968, 14.318], [1.166, 3.452, 22.419], [2.918, 4.869, 22.9], [1.166, 2.207, 24.007], [8.172, 7.451, 24.01], [10.003, 6.082, 18.994], [6.418, 4.87, 22.9], [8.031, 3.606, 20.172], [4.947, 7.47, 17.46], [8.053, 8.454, 20.392], [3.52, 7.61, 19.793], [2.728, 0.742, 19.125], [4.835, 4.783, 18.712], [8.177, 8.701, 22.428], [4.192, 3.644, 16.182], [1.168, 5.98, 22.62], [9.919, 10.115, 22.913], [1.169, 8.701, 22.427], [0.851, 3.246, 20.2], [1.263, 9.8, 18.711], [9.922, 8.748, 24.39], [2.917, 8.75, 24.383], [8.167, 2.204, 24.005], [2.916, 3.502, 24.375], [4.757, 0.819, 19.965], [6.857, 8.022, 17.272], [9.916, 3.5, 24.38], [4.667, 0.731, 22.616], [9.809, 9.834, 20.596], [0.948, 4.6, 18.746], [6.679, 9.906, 20.9], [1.136, 7.274, 18.778], [4.746, 6.062, 20.214], [4.873, 9.272, 20.095], [4.669, 5.984, 22.612], [8.541, 4.592, 18.464], [6.415, 3.501, 24.371], [3.253, 4.777, 20.79], [2.915, 10.118, 22.909], [5.805, 1.068, 18.092], [2.922, 6.307, 24.428], [6.341, 4.731, 20.829], [8.169, 0.728, 22.621], [9.846, 4.73, 20.745], [2.639, 2.255, 20.545], [9.567, 2.262, 20.094], [2.917, 1.061, 24.431], [7.01, 6.06, 16.662], [1.165, 0.729, 22.622], [4.665, 3.457, 22.417], [6.417, 10.118, 22.909], [7.753, 1.312, 17.502], [6.419, 6.307, 24.428], [6.22, 7.5, 20.184], [8.173, 3.452, 22.419], [8.17, 5.98, 22.616], [8.609, 4.729, 16.306], [4.495, 3.08, 20.106], [4.666, 2.207, 24.001], [4.67, 7.454, 24.007], [9.918, 6.305, 24.433], [9.919, 4.867, 22.905], [8.492, 7.709, 18.505], [1.169, 7.452, 24.011], [1.164, 1.984, 18.438], [6.42, 8.749, 24.38], [2.791, 9.88, 20.785], [4.668, 8.706, 22.424], [6.415, 1.061, 24.429], [1.003, 8.618, 20.323], [4.902, 5.541, 16.654], [1.702, 8.503, 16.144], [1.999, 3.658, 14.229], [9.759, 0.558, 18.454], [2.916, 5.996, 16.885], [9.806, 3.101, 15.886], [6.738, 3.52, 15.28], [6.436, 9.631, 18.455], [5.542, 1.346, 15.979], [10.187, 3.411, 13.467], [7.997, 9.775, 13.552], [9.836, 7.315, 20.618], [1.888, 3.753, 16.807], [2.836, 7.92, 17.693], [9.385, 9.632, 16.367], [6.718, 5.295, 13.583], [5.166, 5.68, 14.695], [3.874, 9.784, 18.178], [8.009, 1.062, 15.332], [10.403, 8.136, 15.665], [3.934, 2.222, 18.231], [0.381, 5.177, 11.926]]}, "run_times": ["melt and quench of 2 cells with the learned potential PET-MAD, 64 runs (166 atoms): 2,901 to 5,282 s each on 4 vCPUs (AMD EPYC, Intel Xeon).", "r²SCAN relaxation, 128 runs (166 atoms): 140 to 1,942 s each on 16 vCPUs (AMD EPYC, Intel Xeon).", "HSE06 single point, 4 runs (166 atoms): 425 to 568 s each on 16 vCPUs (AMD EPYC)."]}